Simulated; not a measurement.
{"material": "amorphous SiO₂/largely crystalline HfO₂ with an oxide layer of 75% Nb and 25% Ta", "family": "dipole layers between amorphous silica and largely crystalline hafnia", "design": {"dopant": "Ta", "codopant": "Nb", "share": 75}, "added_cations_1e14_per_cm2": {"Nb": 5.44, "Ta": 1.81}, "method": "Learned potentials made this structure. NEP89 quenched the two films, and PET-MAD relaxed them, and then, with every mass set to 25 u, melted the middle of the stack at 5000 K, held it at 3200 K for 4.5 ps, cooled it to 1400 K in 9 ps and then to 100 K, and relaxed it. r²SCAN at 500 eV (PAW, Γ point, dipole correction) then relaxed it for up to 12 steps, towards 0.12 eV/Å. Atoms tagged 0 stayed where the potentials put them, and those tagged 2 moved as one body. The undoped stacks' and crystalline oxides' values were calculated beforehand in the DFT code, with the same PAW files. A threshold shift is the vacuum step of a blank, which is the same stack with a layer of HfO₂, less this stack's.", "check_against_measurements": "This method missed its check: for six elements, differences between mean shifts were 0.32 V off, where 0.25 was allowed and predicting no change gives 0.44. That supports a large change's direction, and not its size. The other quantities are unchecked. No measured shift was compared for Nb.", "limits": "There is no silicon channel, gate metal or fixed charge, and the layer was put at the interface by hand. The potentials have no explicit long-range electrostatics. PET-MAD's energies favour large dipoles more than r²SCAN's do, so it probably exaggerates differences between layers. The slab's free faces can set its gap. The melt's height is fixed by an assumed volume for each oxide, which the added thickness mostly repeats.", "note": "This is one small glass. Its step scatters from glass to glass by 0.6 to 1.2 V, depending on the layer, so only the mean of many is a prediction. A state's shares are as the DFT code divides it among the atoms, and another division would give other shares.", "zero_of_the_shifts": "The blank only adds HfO₂ to HfO₂, which should shift nothing, yet its vacuum step lies 0.26 ± 0.05 V from that of the stack with no layer, for an unknown cause. So the zero of these shifts is unsure by about that much, and those from the blank were mostly more negative than the measured ones.", "threshold_shift_of_all_cells_V": {"mean": -0.292, "standard_error": 0.065, "cells": 128, "mean_from_the_stack_with_no_layer": -0.027}, "r2SCAN": {"vacuum_step_hafnia_less_silica_eV": -1.78, "slab_gap_eV": 3.127, "highest_filled_state_shares": {"Si": 0.0, "O": 0.94, "Hf": 0.05, "Ta": 0.0, "Nb": 0.0}, "lowest_empty_state_shares": {"Si": 0.01, "O": 0.31, "Hf": 0.02, "Ta": 0.01, "Nb": 0.66}, "threshold_shift_V": 0.407, "largest_force_left_eV_per_angstrom": 0.058, "dopants": {"Nb": {"effective_coordination_number": 5.23, "oxygen_bond_angstrom": 1.959, "share_of_its_oxygens_on_Si": 0.12, "share_of_its_oxygens_on_Hf": 0.58}, "Ta": {"effective_coordination_number": 5.38, "oxygen_bond_angstrom": 1.955, "share_of_its_oxygens_on_Si": 0.45, "share_of_its_oxygens_on_Hf": 0.18}}, "Si_O_Si_bridges": 44, "oxygens_on_one_Si": 8, "O_O_bonds": 0}, "structure_from_the_learned_potentials": {"cell_angstrom": [10.5, 10.5, 30.0], "elements": "Si Si Si O Si O Si O O O O Si Si Si Si O O Si O Si Si O O Si O Si O O Si O O Si O Si O Si Si O Si Si Si O O O O O O O O Si O O O O Si O O O O O O O O O O O O O O O O O O Hf Hf O O O O O O O O O Hf O O O O O O O O Hf O O O Hf O Hf O O Hf O Hf Hf Hf O O O Hf O O Hf Hf O O Hf O O Hf Hf O O O Hf Hf O O Hf Hf O Hf O O O O Hf Hf O O Hf O O O Ta Nb O O O O Nb Nb O O O O O O O O O O O O Nb O O Ta O Nb Nb", "tags": "1011110001110111010111011010011010000100011100000101010010010000010101112111121121112221222121112212112211222222221122221121211112112121121212211111111111111111111111111111", "positions_angstrom": [[2.848, 6.998, 11.709], [4.583, 10.281, 6.312], [5.485, 6.002, 11.138], [0.832, 1.009, 10.996], [10.139, 10.215, 13.836], [8.31, 4.188, 10.278], [7.96, 3.932, 8.697], [3.571, 0.845, 5.554], [2.392, 4.998, 7.816], [3.117, 0.514, 9.981], [5.814, 6.914, 9.842], [8.429, 5.503, 11.273], [2.43, 1.911, 6.071], [6.174, 2.89, 13.311], [4.592, 3.104, 10.643], [5.369, 1.929, 14.327], [4.439, 0.126, 7.915], [2.415, 1.239, 11.24], [9.932, 1.533, 7.57], [9.138, 2.647, 14.395], [10.145, 10.399, 10.808], [4.392, 6.616, 12.164], [4.771, 2.489, 9.092], [2.728, 9.715, 13.444], [4.803, 4.672, 10.519], [3.667, 1.329, 8.716], [2.912, 6.747, 10.073], [2.744, 3.464, 5.642], [8.448, 7.494, 6.868], [2.68, 8.512, 12.322], [2.872, 0.622, 12.635], [3.612, 7.319, 6.599], [1.64, 6.114, 12.371], [7.721, 10.218, 6.13], [0.664, 5.128, 5.95], [2.115, 6.365, 8.647], [6.062, 6.389, 8.337], [7.809, 2.832, 13.435], [2.249, 4.91, 6.191], [8.604, 1.15, 8.424], [9.87, 1.815, 5.966], [3.054, 2.752, 11.142], [0.049, 8.956, 10.145], [8.84, 6.863, 10.479], [9.361, 3.34, 5.629], [0.924, 1.578, 5.501], [7.606, 2.42, 8.239], [9.434, 7.773, 8.146], [8.337, 8.736, 5.828], [10.016, 7.509, 9.587], [4.711, 6.505, 7.477], [5.673, 2.619, 11.785], [7.852, 10.403, 7.743], [9.653, 10.003, 12.297], [9.651, 4.77, 6.372], [9.295, 4.494, 7.945], [0.629, 6.377, 9.29], [6.132, 10.405, 5.785], [3.072, 6.178, 5.542], [10.285, 3.815, 14.36], [4.128, 8.732, 6.012], [7.008, 7.414, 7.562], [8.808, 6.131, 6.038], [6.715, 4.896, 8.327], [2.352, 7.602, 7.608], [9.157, 9.354, 14.782], [8.712, 0.802, 5.387], [3.952, 9.725, 14.499], [2.51, 1.845, 7.698], [9.02, 0.688, 9.922], [6.912, 5.723, 11.858], [9.946, 1.294, 14.128], [8.565, 1.606, 24.54], [3.006, 6.956, 20.465], [8.09, 10.326, 20.502], [4.337, 5.221, 20.719], [3.156, 5.085, 17.857], [8.534, 3.357, 22.585], [1.767, 1.592, 20.585], [5.943, 9.254, 16.665], [0.88, 8.592, 24.613], [2.164, 8.732, 16.828], [7.114, 4.983, 20.878], [9.642, 1.609, 20.932], [4.689, 5.094, 23.07], [8.568, 8.598, 24.549], [8.532, 10.345, 22.593], [8.421, 8.026, 16.911], [5.809, 3.347, 22.773], [3.319, 1.598, 24.552], [8.537, 6.856, 22.584], [4.117, 3.135, 19.055], [0.564, 6.85, 22.784], [2.77, 3.368, 20.482], [6.572, 6.637, 18.873], [6.746, 10.331, 14.51], [3.32, 8.589, 24.54], [7.278, 6.847, 24.166], [4.36, 1.432, 20.934], [9.945, 5.102, 23.071], [7.098, 8.467, 20.592], [1.825, 8.611, 20.926], [7.273, 3.352, 24.166], [3.285, 6.828, 22.592], [8.044, 6.651, 20.462], [2.969, 10.364, 20.561], [9.945, 8.597, 23.083], [3.279, 10.351, 22.595], [3.28, 3.338, 22.586], [3.318, 5.085, 24.546], [9.945, 1.6, 23.078], [0.878, 1.6, 24.608], [0.875, 5.1, 24.604], [7.276, 10.349, 24.174], [5.692, 8.487, 19.061], [0.522, 5.853, 17.13], [0.557, 3.35, 22.787], [2.029, 10.345, 24.183], [6.129, 8.595, 24.597], [0.558, 10.347, 22.8], [8.148, 3.313, 20.512], [4.972, 5.093, 18.751], [6.124, 5.098, 24.595], [9.642, 5.032, 20.802], [8.565, 5.106, 24.537], [0.408, 5.304, 19.202], [5.536, 1.591, 19.164], [1.554, 7.064, 18.965], [4.425, 8.666, 20.8], [2.028, 6.842, 24.177], [0.265, 8.615, 19.535], [0.996, 3.354, 19.104], [4.688, 1.599, 23.076], [9.566, 8.608, 21.052], [6.126, 1.605, 24.599], [7.029, 1.636, 20.704], [4.114, 7.188, 18.7], [4.696, 8.593, 23.073], [2.52, 6.585, 16.797], [5.804, 10.348, 22.789], [0.838, 1.181, 17.315], [2.029, 3.346, 24.174], [5.81, 6.844, 22.775], [1.832, 5.202, 20.673], [6.639, 3.419, 18.917], [0.437, 5.543, 13.807], [9.237, 6.37, 16.719], [5.692, 4.389, 13.868], [5.877, 4.471, 16.854], [9.864, 6.654, 14.924], [4.402, 6.436, 15.786], [7.394, 8.842, 15.406], [2.361, 0.001, 17.305], [1.2, 9.781, 14.102], [6.564, 10.324, 19.094], [1.448, 10.247, 19.125], [9.5, 5.369, 12.45], [9.517, 7.001, 18.973], [7.901, 5.176, 15.885], [3.425, 1.024, 16.222], [8.48, 2.551, 15.906], [9.499, 10.256, 19.055], [8.907, 4.81, 18.062], [8.983, 2.457, 18.661], [1.865, 5.842, 15.018], [0.175, 1.548, 19.138], [6.79, 7.249, 14.625], [3.908, 10.499, 18.678], [5.226, 0.499, 15.575], [5.928, 1.527, 17.048], [5.916, 5.63, 15.241], [7.7, 3.588, 17.248]]}, "structure_after_r2SCAN": {"cell_angstrom": [10.5, 10.5, 30.0], "elements": "Si Si Si O Si O Si O O O O Si Si Si Si O O Si O Si Si O O Si O Si O O Si O O Si O Si O Si Si O Si Si Si O O O O O O O O Si O O O O Si O O O O O O O O O O O O O O O O O O Hf Hf O O O O O O O O O Hf O O O O O O O O Hf O O O Hf O Hf O O Hf O Hf Hf Hf O O O Hf O O Hf Hf O O Hf O O Hf Hf O O O Hf Hf O O Hf Hf O Hf O O O O Hf Hf O O Hf O O O Ta Nb O O O O Nb Nb O O O O O O O O O O O O Nb O O Ta O Nb Nb", "tags": "1011110001110111010111011010011010000100011100000101010010010000010101112111121121112221222121112212112211222222221122221121211112112121121212211111111111111111111111111111", "positions_angstrom": [[2.856, 6.86, 11.668], [4.583, 10.281, 6.312], [5.519, 5.954, 11.163], [0.808, 0.987, 11.021], [10.173, 9.885, 13.739], [8.294, 4.179, 10.27], [7.96, 3.932, 8.697], [3.571, 0.845, 5.554], [2.392, 4.998, 7.816], [3.098, 0.512, 9.972], [5.802, 6.867, 9.856], [8.438, 5.497, 11.24], [2.43, 1.911, 6.071], [6.22, 2.539, 13.18], [4.61, 3.012, 10.656], [5.518, 1.541, 14.237], [4.439, 0.126, 7.915], [2.395, 1.21, 11.24], [9.932, 1.533, 7.57], [9.162, 2.289, 14.219], [10.156, 10.352, 10.76], [4.392, 6.524, 12.177], [4.771, 2.489, 9.092], [2.717, 9.544, 13.268], [4.914, 4.561, 10.626], [3.667, 1.329, 8.716], [2.958, 6.602, 10.05], [2.744, 3.464, 5.642], [8.448, 7.494, 6.868], [2.672, 8.426, 12.096], [2.834, 0.523, 12.614], [3.612, 7.319, 6.599], [1.666, 6.012, 12.382], [7.721, 10.218, 6.13], [0.664, 5.128, 5.95], [2.115, 6.365, 8.647], [6.062, 6.389, 8.337], [7.853, 2.491, 13.245], [2.249, 4.91, 6.191], [8.604, 1.15, 8.424], [9.87, 1.815, 5.966], [3.065, 2.713, 11.187], [0.125, 8.97, 10.032], [8.879, 6.878, 10.5], [9.361, 3.34, 5.629], [0.924, 1.578, 5.501], [7.606, 2.42, 8.239], [9.434, 7.773, 8.146], [8.337, 8.736, 5.828], [10.036, 7.516, 9.572], [4.711, 6.505, 7.477], [5.68, 2.304, 11.673], [7.852, 10.403, 7.743], [9.679, 9.767, 12.197], [9.651, 4.77, 6.372], [9.295, 4.494, 7.945], [0.64, 6.38, 9.299], [6.132, 10.405, 5.785], [3.072, 6.178, 5.542], [10.277, 3.464, 14.132], [4.128, 8.732, 6.012], [7.008, 7.414, 7.562], [8.808, 6.131, 6.038], [6.715, 4.896, 8.327], [2.352, 7.602, 7.608], [9.239, 8.95, 14.671], [8.712, 0.802, 5.387], [3.999, 9.461, 14.255], [2.51, 1.845, 7.698], [9.019, 0.668, 9.921], [6.955, 5.743, 11.876], [10.011, 0.955, 14.032], [8.295, 0.826, 24.375], [2.769, 6.161, 20.317], [7.932, 9.603, 20.332], [4.108, 4.431, 20.582], [3.03, 4.334, 17.73], [8.265, 2.577, 22.421], [1.55, 0.799, 20.364], [6.004, 8.9, 16.351], [0.611, 7.812, 24.449], [2.2, 8.058, 16.592], [6.908, 4.262, 20.741], [9.425, 0.823, 20.769], [4.42, 4.314, 22.905], [8.299, 7.819, 24.385], [8.262, 9.566, 22.429], [8.298, 7.411, 16.743], [5.54, 2.568, 22.609], [3.05, 0.819, 24.387], [8.268, 6.077, 22.42], [3.957, 2.354, 18.892], [0.295, 6.071, 22.62], [2.572, 2.594, 20.283], [6.37, 5.96, 18.756], [6.785, 9.802, 14.199], [3.051, 7.81, 24.375], [7.009, 6.068, 24.001], [4.146, 0.664, 20.763], [9.675, 4.323, 22.906], [6.88, 7.745, 20.524], [1.595, 7.833, 20.768], [7.004, 2.572, 24.001], [3.016, 6.048, 22.427], [7.835, 5.918, 20.301], [2.758, 9.595, 20.397], [9.675, 7.818, 22.918], [3.01, 9.571, 22.43], [3.011, 2.559, 22.421], [3.049, 4.306, 24.381], [9.676, 0.82, 22.913], [0.609, 0.821, 24.444], [0.606, 4.32, 24.439], [7.007, 9.57, 24.009], [5.457, 7.79, 19.077], [0.329, 5.054, 16.986], [0.288, 2.57, 22.623], [1.76, 9.566, 24.019], [5.86, 7.816, 24.433], [0.289, 9.568, 22.635], [7.967, 2.607, 20.326], [4.833, 4.351, 18.63], [5.854, 4.319, 24.43], [9.43, 4.272, 20.634], [8.296, 4.327, 24.372], [0.195, 4.5, 19.014], [5.416, 0.876, 19.02], [1.36, 6.302, 18.773], [4.193, 7.881, 20.723], [1.759, 6.062, 24.012], [0.086, 7.859, 19.361], [0.842, 2.595, 18.913], [4.419, 0.82, 22.911], [9.347, 7.838, 20.862], [5.857, 0.825, 24.434], [6.839, 0.901, 20.522], [3.916, 6.457, 18.604], [4.427, 7.814, 22.908], [2.409, 5.894, 16.761], [5.535, 9.569, 22.625], [0.807, 0.457, 17.151], [1.759, 2.566, 24.01], [5.541, 6.064, 22.61], [1.611, 4.431, 20.492], [6.448, 2.74, 18.824], [0.427, 5.223, 13.722], [9.06, 5.699, 16.654], [5.654, 4.012, 13.702], [5.71, 3.874, 16.698], [9.822, 6.187, 14.916], [4.341, 5.949, 15.799], [7.463, 8.353, 15.19], [2.356, -0.713, 17.144], [1.244, 9.486, 14.012], [6.426, 9.569, 18.915], [1.344, 9.407, 18.874], [9.523, 5.238, 12.371], [9.317, 6.257, 18.784], [7.729, 4.606, 15.731], [3.625, 0.366, 16.328], [8.509, 2.118, 15.71], [9.362, 9.504, 18.88], [8.633, 4.056, 17.954], [8.841, 1.672, 18.486], [1.856, 5.282, 14.948], [-0.015, 0.782, 18.905], [6.724, 6.771, 14.498], [3.831, 9.619, 18.593], [5.313, -0.014, 15.332], [6.173, 1.111, 16.901], [5.833, 5.183, 15.144], [7.397, 2.836, 17.02]]}, "run_times": ["melt and quench of 2 cells with the learned potential PET-MAD, 64 runs (172 atoms): 2,526 to 6,703 s each on 4 vCPUs (AMD EPYC, Intel Xeon).", "r²SCAN relaxation, 128 runs (172 atoms): 105 to 1,336 s each on 16 vCPUs (AMD EPYC, Intel Xeon).", "HSE06 single point, 4 runs (172 atoms): 536 to 884 s each on 16 vCPUs (AMD EPYC)."]}